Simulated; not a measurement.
{"formula": "Bi3SbSe6", "space_group": "P2_1/m", "property": "large polarons", "method": {"name": "r²SCAN+rVV10, by Fröhlich's model and Feynman's solution of it, from the band masses, the Born charges and the vibrations at Γ, with the response to a field in r²SCAN", "program": "dft", "known_error": "In our tests on six simple semiconductors and halides, the electrons' coupling lay within 20% of the value that follows from measurements in five (listed by Devreese, arXiv:cond-mat/0004497) and was half of it in CuCl (whose measured phonon we took from memory), and holes, edges of d or f bands and compounds of Pb, Bi or Po weren't tested."}, "notes": ["Spin–orbit coupling is left out. Where an edge is made of the levels of Bi or Sb or Se, other than s levels, it can change that carrier's mass severalfold, and the other values change with the mass.", "Masses are in electron masses, at the polar phonons' energy from each band edge, and α is the Fröhlich coupling. The model leaves out short-range forces, which can trap a carrier whatever its α.", "Here k is in the reciprocal vectors of the cell that is given.", "The remaining notes are on the crystal's structure and ground state.", "The ground state's band edges weren't searched for again with spin–orbit coupling, so its gap with that may be too wide. The ground state's two gaps alone don't show whether spin–orbit coupling has inverted the bands.", "Without spin–orbit coupling, the gap in r²SCAN+rVV10 of a compound of Pb, Bi or Po can be far wider than the real one, as it is in PbTe and Bi₂Te₃.", "With spin–orbit coupling a gap in r²SCAN+rVV10 is usually too narrow, unless the bands are inverted, so it needn't be nearer the real one than the gap without."], "caution": "Some of these results are doubtful; see the notes after them.", "structure": {"cell": {"a": 12.197, "b": 4.093, "c": 12.313, "beta": 107.94}, "sites": [["Bi", "2e", 0.0451, 0.25, 0.3364], ["Bi", "2e", 0.4246, 0.25, 0.8526], ["Bi", "2e", 0.6528, 0.25, 0.5692], ["Sb", "2e", 0.8157, 0.25, 0.0231], ["Se", "2e", 0.0349, 0.25, 0.8861], ["Se", "2e", 0.2344, 0.25, 0.2616], ["Se", "2e", 0.3906, 0.25, 0.0688], ["Se", "2e", 0.431, 0.25, 0.608], ["Se", "2e", 0.752, 0.25, 0.2088], ["Se", "2e", 0.8702, 0.25, 0.5069]], "relaxed_in": "r²SCAN+rVV10", "starting_structure": "a calculated one from the Alexandria database"}, "values": {"electron_frohlich_coupling": null, "electron_polaron_binding_meV": null, "electron_polaron_mass_m_e": null, "hole_frohlich_coupling": null, "hole_polaron_binding_meV": null, "hole_polaron_mass_m_e": null, "mean_longitudinal_polar_phonon_meV": null}, "ground_state": {"method": "r²SCAN+rVV10", "program": "dft", "energy_above_hull_meV_per_atom": 24, "magnetic_order": "none"}, "notes_on_the_results": {"notes": ["A polar vibration is so soft that the coupling depends on small errors in the forces. The lowest polar one lies at 15 cm⁻¹, and its kinetic energy is 61% Bi and 34% Se. Adding (2.5 meV)² to the square of each vibration's energy changes the coupling by more than our limit of 8%.", "ε∞ is 14.55 and ε₀ is 56.4, and 1/ε∞ − 1/ε₀, as a mean over directions, is 0.0499. The longitudinal polar modes that screen most lie between 10 and 23 meV. Of all this, only ε∞ counts as a value.", "Electrons, at a point near k = (0.15, 0, 0.01): the conductivity mass is 0.22, and α uses ⟨√m⟩² = 0.26. Summed over the polar modes, α is 0.75, and with a mean phonon of 16 meV the length √(ħ/2mω) is 30.2 Å. The polaron is bound by 12.4 meV, and its mass is 0.25. With the band's anisotropy, the coupling is taken to add to the polaron's mass as α = 0.91 would in a round band. By direction and band, the masses run from about 0.11 to 0.68 or more, so one mass stands for them only roughly. None of these numbers for the electrons counts as a value, since they rest on that soft vibration.", "Holes, at a point near k = (0.48, 0.17, −0.36): the conductivity mass is 0.60, and α uses ⟨√m⟩² = 0.70. Summed over the polar modes, α is 1.26, and with a mean phonon of 16 meV the length √(ħ/2mω) is 18.3 Å. The polaron is bound by 20.7 meV, and its mass is 0.79. With the band's anisotropy, the coupling is taken to add to the polaron's mass as α = 1.45 would in a round band. By direction and band, the masses run from about 0.38 to 2.6 or more, so one mass stands for them only roughly. None of these numbers for the holes counts as a value, since they rest on that soft vibration, and since in r²SCAN+rVV10 another valley at a point near k = (0.48, 0, −0.18), or a flat stretch of the band, lies within 0.05 eV of their edge, and the model leaves that out.", "The lowest vibration at Γ, at 15 cm⁻¹, is too near zero to tell whether the crystal would distort.", "With so narrow a calculated gap, ε∞ and a light band's mass can be far off, and the polarons' values with them."]}, "run_times": {"this_property": ["r²SCAN+rVV10 finite-difference Γ-point phonons with their ground state (20 atoms, 48 k-points): 9.9 min on 16 vCPUs (Intel Xeon).", "r²SCAN+rVV10 finite-difference Γ-point phonons with their ground state (20 atoms, 144 k-points): 48 s on one H100 GPU.", "r²SCAN DFPT permittivity and Born charges with their ground state (20 atoms, 48 k-points, 144-point k-mesh for the density and further k-points of its own for the field's response): 4.0 min on 16 vCPUs (AMD EPYC).", "r²SCAN+rVV10 single point with band energies, 2 runs (20 atoms, 48 k-points): 52 s (bands at 197 k-points) and 57 s (bands at 393 k-points) on 16 vCPUs (AMD EPYC).", "r²SCAN+rVV10 single point with band energies, 5 runs (20 atoms, 48 k-points): from 27 s to 96 s (both of those: bands at 16 k-points) on 4 vCPUs, summing to 4.6 min.", "Together these used 4.5 vCPU-hours and 48 s of an H100."]}}